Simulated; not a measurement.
{"formula": "Sr2CaUO6", "space_group": "P2_1/c", "property": "Seebeck coefficient against doping and temperature", "of": {"carriers": "electrons"}, "method": {"name": "Boltzmann equation at a constant relaxation time, on HSE06's bands with spin–orbit coupling, as our own script fitted them to its levels and r²SCAN's", "program": "The DFT code and BoltzTraP2 26.3.1", "known_error": "In our only tests with gaps over 1 eV in r²SCAN, on three oxides and TiCoSb, whose gaps reach 2.2 eV, it fell short of all 14 measured coefficients, typically by a third. Our checks add no k-points between the lines that a note describes, so a value can occasionally be off by several times what they show, above all where many bands cross near an edge, as in a supercell."}, "notes": ["Each mass is that of one parabolic band with as many electrons and the same conductivity or Seebeck coefficient.", "The values without an axis are for grains of all orientations side by side. In so low a symmetry the axes are the conductivity's principal ones, which are found anew at each doping and temperature.", "While one sign of carrier conducts, the coefficient depends on how the relaxation time changes with energy, and not on its length. The second set of values has scattering in proportion to the density of states, which in doped crystals missed measurements by more, nearly always falling short, and sometimes had the wrong sign.", "Doping only moves the Fermi level in the static crystal's bands, which is crude at 10²¹ per cm³. Phonon drag and polarons are left out, and whether the crystal can be so doped or so heated isn't calculated.", "The remaining notes are on the crystal's structure and ground state.", "Where empty 5f levels set the gap, that in r²SCAN can be far narrower than a hybrid functional's, and we haven't tested it against measurement.", "With spin–orbit coupling a gap in r²SCAN is usually too narrow, so it needn't be nearer the real one than the gap without."], "caution": "Some of these results are doubtful; see the notes after them.", "values": {"net_doping_per_cm3": [1e+18, 1e+19, 1e+20, 1e+21], "seebeck_coefficient_microvolt_per_K": {"300 K": [-791, -593, -394, -192], "600 K": [-808, -610, -411, -207], "900 K": [-813, -615, -416, -212]}, "seebeck_coefficient_with_scattering_by_density_of_states_microvolt_per_K": {"300 K": [-763, -564, -366, -166], "600 K": [-797, -598, -400, -196], "900 K": [-808, -609, -410, -207]}, "seebeck_coefficient_by_axis_microvolt_per_K": {"best conducting": {"300 K": [-790, -592, -393, -190], "600 K": [-807, -608, -409, -205], "900 K": [-812, -613, -414, -210]}, "second": {"300 K": [-790, -592, -393, -193], "600 K": [-810, -611, -412, -209], "900 K": [-815, -617, -418, -214]}, "third": {"300 K": [-794, -596, -397, -196], "600 K": [-811, -613, -414, -210], "900 K": [-816, -618, -419, -215]}}, "conductivity_over_relaxation_time_1e18_per_ohm_m_s": {"300 K": [0.00021, 0.0021, 0.02, 0.18], "600 K": [9.6e-05, 0.00096, 0.0095, 0.087], "900 K": [6.3e-05, 0.00063, 0.0062, 0.058]}, "conductivity_over_relaxation_time_by_axis_1e18_per_ohm_m_s": {"best conducting": {"300 K": [0.00035, 0.0035, 0.034, 0.31], "600 K": [0.00016, 0.0016, 0.016, 0.15], "900 K": [0.0001, 0.001, 0.01, 0.096]}, "second": {"300 K": [0.00015, 0.0015, 0.015, 0.13], "600 K": [6.9e-05, 0.00069, 0.0069, 0.063], "900 K": [4.6e-05, 0.00046, 0.0045, 0.042]}, "third": {"300 K": [0.00012, 0.0012, 0.012, 0.11], "600 K": [5.8e-05, 0.00058, 0.0058, 0.053], "900 K": [3.9e-05, 0.00039, 0.0038, 0.036]}}, "fermi_level_above_the_conduction_band_bottom_eV": {"300 K": [-0.21, -0.15, -0.09, -0.03], "600 K": [-0.45, -0.33, -0.21, -0.09], "900 K": [-0.7, -0.52, -0.34, -0.16]}, "conductivity_mass_in_electron_masses": {"300 K": [140, 140, 140, 160], "600 K": [290, 290, 300, 320], "900 K": [450, 450, 450, 490]}, "seebeck_mass_in_electron_masses": {"300 K": [10, 10, 9.9, 9.0], "600 K": [5.7, 5.7, 5.7, 5.1], "900 K": [4.0, 4.0, 3.9, 3.5]}, "highest_power_factor_over_relaxation_time_1e10_W_per_m_K2_s": {"300 K": 0.67, "600 K": 0.37, "900 K": 0.26}, "doping_at_that_power_factor_per_cm3": {"300 K": 9e+20, "600 K": 1e+21, "900 K": 1e+21}, "seebeck_coefficient_at_that_power_factor_microvolt_per_K": {"300 K": -202, "600 K": -207, "900 K": -212}, "gap_of_these_bands_eV": 3.83}, "structure": {"cell": {"a": 5.929, "b": 6.087, "c": 10.301, "beta": 124.89}, "sites": [["Sr", "4e", 0.2343, 0.0482, 0.7475], ["Ca", "2a", 0, 0, 0], ["U", "2d", 0.5, 0, 0.5], ["O", "4e", 0.1678, 0.1888, 0.4509], ["O", "4e", 0.2523, 0.72, 0.4393], ["O", "4e", 0.3688, 0.0425, 0.2655]], "relaxed_in": "r²SCAN", "starting_structure": "a calculated one from the Materials Project"}, "ground_state": {"method": "r²SCAN", "program": "dft", "energy_above_hull_meV_per_atom": 0, "magnetic_order": "none"}, "notes_on_the_results": {"notes": ["Those differ slightly, which adds to the error of any difference between the runs, and can by itself fail a check.", "The electrons are so heavy that they may hop rather than move in bands, which the calculation assumes.", "The bands are r²SCAN's, corrected by a fit to HSE06's own levels at 38 k-points. Near the edges the fit misses a point that is left out of it by about 1 meV, on average.", "The bands have a gap of 3.83 eV, against a gap of 2.18 eV in r²SCAN with spin–orbit coupling. HSE06 places f bands only roughly, so these results would be unreliable if the narrow f bands of U lay near a band edge, which this calculation doesn't tell.", "Within 0.3 eV of their bottom, the conduction bands have minima at the zone-boundary point k = (0.5, 0, 0) (one valley) and at the zone-boundary point k = (0.5, 0, −0.5) (one valley, 0.03 eV higher). Here k is in the reciprocal axes of the conventional cell. Valleys with a barrier of under 15 meV between them count as one. Where two bands cross, the interpolation can make the crossing look like a valley.", "The electrons are so heavy that their band is probably the f band of U, so these values are unreliable.", "The sums count the calculated bands' states within 1.2 eV of the band edges, with BoltzTraP2's limit on the Fermi function's argument (fd._FD_XMAX) set to 60. For the second set, our script finds the mean squared velocity at each energy in bins of 0.005 meV, on up to eight randomly shifted k-meshes.", "BoltzTraP2 interpolated the bands from 253 k-points that symmetry leaves distinct, and misses further points near the edges by about 1 meV. The crystal's lattice planes lie up to 8.4 Å apart, so each k-point near a band edge was put on a line of 12 across the zone, at right angles to those planes. As a check, the sums were repeated with lines of half as many, and with a Fourier series that is smoother from one line to the next, each time with other random shifts. That changes the given tables of Seebeck coefficients and conductivities by 2% or less, with a coefficient's size taken as at least 86 μV/K and at most 500.", "The highest power factor is sought among the dopings of 10¹⁷ to 10²¹ per cm³ that give the coefficient the carriers' own sign, and leave the Fermi level within 0.5 eV of the gap. At 600 and 900 K it is still rising at one of those limits."]}, "run_times": {"this_property": ["r²SCAN+SOC single point with band energies, 3 runs (20 atoms, 36 k-points): from 17 s (bands at 8 k-points) to 44 s (bands at 55 k-points) on 16 vCPUs (AMD EPYC), summing to 89 s.", "Gaussian-process model of a hybrid's correction to the bands, 3 runs: 1 to 2 s each on 4 vCPUs (Intel Xeon), summing to 4 s.", "HSE06+SOC single point with band energies, 3 runs (20 atoms, 18 k-points, light settings): from 12 min (bands at 9 k-points) to 18 min (bands at 12 k-points) on 32 vCPUs (AMD EPYC), summing to 43 min.", "r²SCAN+SOC single point with band energies, 3 runs (20 atoms, 36 k-points): from 2.6 min (bands at 67 k-points) to 7.5 min (bands at 66 k-points) on 16 vCPUs (Intel Xeon), summing to 17 min.", "BoltzTraP2, band interpolation and Boltzmann transport, 3 runs (20 atoms, 19 bands): from 16 s to 22 s (both of those: 253 irreducible k-points) on 4 vCPUs (AMD EPYC), summing to 59 s.", "BoltzTraP2, band interpolation and search for valleys (20 atoms, 19 bands, 59 irreducible k-points): 4 s on 4 vCPUs (AMD EPYC).", "Together these used 28 vCPU-hours."]}}